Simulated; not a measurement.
{"formula": "PrInO3", "space_group": "Pnma", "property": "elastic stiffness", "method": {"name": "r²SCAN, from the stresses under strains of about 1% with the atoms relaxed, at 0 K", "program": "our DFT code", "known_error": "In our tests of r²SCAN on semiconductors and insulators without moments, the bulk modulus was typically 6% from the measured one (167 crystals), and the shear modulus 4%, mostly too high (57)."}, "notes": ["The constants are the independent ones, in Voigt's notation, with x along a and y in the plane of a and b.", "The first three moduli are a polycrystal's, as Hill's means of Reuss's and Voigt's bounds, and they give the sound speeds and the Debye temperature. The hydrostatic bulk modulus is a single crystal's, in the limit of zero pressure. The minimum conductivity is Cahill's estimate of what vibrations alone would carry in the same solid fully disordered, at high temperature, and isn't the crystal's.", "An elastically stable crystal can still have unstable vibrations.", "With 4f held in the core, any softening from those electrons' order or their response to a strain is left out. In our tests on 19 such crystals of trivalent lanthanides, eight of them elements, the bulk modulus was typically 4% from the measured one.", "The remaining notes are on the crystal's structure and ground state.", "Pr is calculated as trivalent, with its 4f electrons held in the core, so their moment and levels are left out. Its PAW file is pslibrary's, regenerated with an added f projector that was set by agreement with VASP.", "Pr's filled 4f level can really lie above the anions' bands, and narrow the gap greatly.", "The gap in r²SCAN is usually too narrow, unless a real 4f level lies inside it."], "caution": "The crystal's structure or ground state is in some doubt; see the notes after the results.", "structure": {"cell": {"a": 5.958, "b": 8.205, "c": 5.676}, "sites": [["Pr", "4c", 0.0606, 0.25, 0.4812], ["In", "4a", 0, 0, 0], ["O", "4c", 0.4526, 0.25, 0.6182], ["O", "8d", 0.1971, 0.5618, 0.6945]], "relaxed_in": "r²SCAN", "starting_structure": "a calculated one from the Materials Project"}, "values": {"bulk_modulus_GPa": 162, "shear_modulus_GPa": 64.6, "young_modulus_GPa": 171, "poisson_ratio": 0.32, "elastically_stable": true, "elastic_constants_GPa": {"C11": 264, "C12": 126, "C13": 132, "C22": 215, "C23": 115, "C33": 249, "C44": 61.9, "C55": 63.1, "C66": 83.1}, "density_g_per_cm3": 7.27, "hydrostatic_bulk_modulus_GPa": 161, "bulk_modulus_bounds_GPa": [161, 164], "shear_modulus_bounds_GPa": [63.9, 65.3], "universal_anisotropy_index": 0.12, "bulk_over_shear_modulus": 2.51, "young_moduli_along_x_y_z_GPa": [168, 140, 166], "linear_compressibilities_along_x_y_z_per_TPa": [1.5, 2.73, 1.97], "longitudinal_sound_speed_km_per_s": 5.85, "transverse_sound_speed_km_per_s": 2.98, "mean_sound_speed_km_per_s": 3.34, "debye_temperature_K": 414, "minimum_lattice_thermal_conductivity_W_per_m_K": 1.1}, "ground_state": {"method": "r²SCAN", "program": "our DFT code", "energy_above_hull_meV_per_atom": 0, "magnetic_order_without_4f_moments": "none"}, "notes_on_the_results": {"notes": ["The remaining notes are on the crystal's structure and ground state.", "Learned potentials relaxed some other structures of this formula and put them higher, and DFT didn't calculate them, so one may still be lower."]}, "run_times": {"this_property": ["Our DFT code, r²SCAN relaxation in a fixed cell for the elastic constants, 7 runs (20 atoms, 72 k-points): from 13 s (3 steps) to 62 s (4 steps) on 4 vCPUs, summing to 5.0 min."]}}